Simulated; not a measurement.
{"formula": "BaC2", "space_group": "I4/mmm", "property": "relaxed structure and ground state", "method": {"name": "optB86b-vdW", "program": "VASP 6.6.1", "in_general": "The crystal is relaxed with density functional theory in VASP, a plane-wave PAW code, using optB86b-vdW, a nonlocal van der Waals functional, with spin. DFT starts from a learned potential's guess (PET-MAD or PET-OMat) where that lies near the starting structure, and from the starting structure too where the guess goes far. A few collinear magnetic orders are tried wherever a moment survives, and the relaxation keeps the starting symmetry unless such an order lowers it. All this is at 0 K, for perfectly ordered crystals, without zero-point energy, spin–orbit coupling or a Hubbard U. VASP gives the energies, forces and stresses, and our own optimiser moves the atoms and the cell, with the stress corrected for the finite cutoff."}, "structure": {"cell": {"a": 4.333, "c": 7.204}, "sites": [["Ba", "2a", 0, 0, 0], ["C", "4e", 0, 0, 0.4123]], "relaxed_in": "optB86b-vdW", "starting_structure": "a calculated one from the Materials Project", "before_relaxation": {"space_group": "I4/mmm", "cell": {"a": 4.407, "c": 7.269}, "sites": [["Ba", "2a", 0, 0, 0], ["C", "4e", 0, 0, 0.413]]}}, "values": {"volume_Å3_per_atom": 22.54, "density_g_per_cm3": 3.96, "formation_energy_eV_per_atom": -0.005, "band_gap_eV": 1.52, "least_direct_gap_eV": 2.25, "magnetic_order": "none"}, "notes_on_the_results": {"notes": ["Relaxed BaC₂: space group I4/mmm, 3 atoms in the primitive cell, 22.54 Å³ per atom, 3.96 g/cm³", "Neighbours: Ba has 10 C (2 at 2.97 and 8 at 3.13 Å). C has 1 C at 1.26 Å and 5 Ba (1 at 2.97 and 4 at 3.13 Å).", "Formation energy: −0.005 eV per atom, from bcc Ba (space group Im-3m) and graphite (space group P6_3/mmc).", "Magnetism: no moments survive from a start with parallel spins.", "Band gap (optB86b-vdW): 1.52 eV, indirect, from a point near k = (0.3, 0.03, 0.58) to the zone-boundary point k = (0.5, 0.5, 0). The least direct gap is 2.25 eV, at a point near k = (0.5, 0.5, 0.08). Here k is in the reciprocal axes of the conventional cell."]}, "run_times": {"this_calculation": ["VASP, optB86b-vdW single point, 2 runs (3 atoms): 18 s (7×7×7 k-mesh) and 22 s (75 k-points, spin-polarised, light settings) on 16 vCPUs (Intel Xeon).", "The learned potential PET-OMat, finite-difference Hessian to precondition DFT's relaxation (3 atoms): 13 s on 4 vCPUs (AMD EPYC).", "VASP, optB86b-vdW relaxation (3 atoms, 75 k-points, 4 steps): 33 s on 16 vCPUs (Intel Xeon).", "VASP, optB86b-vdW single point with band energies (3 atoms, 128 k-points, bands at 136 k-points): 35 s on 16 vCPUs (Intel Xeon).", "Together these used 30 vCPU-minutes."]}}